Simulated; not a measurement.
{"formula": "Ge4Te3Se", "space_group": "R3m", "property": "core-level shift in X-ray photoemission", "of": {"line": "Se 3d", "reference": "2H-NbSe₂, in space group 194"}, "method": {"name": "r²SCAN without spin–orbit coupling, with a core electron taken out of one atom in a supercell of 32 atoms, and the valence electrons relaxed (ΔSCF). Our own script subtracts the reference crystal's result", "program": "VASP 6.6.1, with our DFT code and pydefect 0.10.1 for a charged supercell's images", "known_error": "In our tests on 31 lines of mostly covalent crystals with a gap and no oxygen or halogen, it missed the measured shifts by 0.3 eV on average, usually too high, and by about 0.9 in diamond, AlN and ZnS, while in ionic oxides most shifts were about 1 eV too high."}, "notes": ["The hole leaves the supercell charged. The screening part includes a correction of +0.06 eV for its periodic images, with the electrons' permittivity of 31.3 to 38.4 that our DFT code gives in r²SCAN.", "Counted from the valence band's top, as the known error's measurements of such crystals are too, a shift tells as much of that top as of the atom's charge. Counted from the Fermi level, as most spectra are, the line would lie higher by up to that top's real distance from the conduction band. The top is r²SCAN's, whose error differs between kinds of state, so a small shift between two crystals with unlike tops may be the functional's.", "If the valence band's top is mainly of the p states of Te, spin–orbit coupling would raise it, and the shift with it, by tenths of an eV.", "A positive shift is a higher binding energy than the reference's. The initial-state part is from the level's depth in the ground state, and the screening part is positive where the hole is screened less well than in the reference. Satellites, vibrations and surfaces are left out.", "The level's depth is from the crystal's own cell, and the screening part from two runs of the supercell with the same settings, with the hole and without. There the hole's atom is a species of its own, and the others may have softer PAW files.", "The reference was calculated at its measured structure.", "The remaining notes are on the crystal's structure and ground state.", "The ground state's two gaps alone don't show whether spin–orbit coupling has inverted the bands."], "caution": "The crystal's structure or ground state is in some doubt; see the notes after the results.", "values": {"binding_energy_from_the_valence_band_top_eV": 54.27, "binding_energy_shift_eV": 1.17, "initial_state_part_eV": 1.15, "screening_part_eV": 0.02, "counted_from": "the valence band's top", "reference_counted_from": "the Fermi level"}, "structure": {"cell": {"a": 8.236, "c": 10.785}, "sites": [["Ge", "3a", 0, 0, 0], ["Ge", "9b", 0.1575, 0.8425, 0.3335], ["Te", "9b", 0.1664, 0.8336, 0.802], ["Se", "3a", 0, 0, 0.4559]], "relaxed_in": "r²SCAN+rVV10", "starting_structure": "an ordered model of a disordered alloy, made by putting other elements into a structure from the Materials Project or the Crystallography Open Database and relaxing it with the learned potential PET-OMat"}, "ground_state": {"method": "r²SCAN+rVV10", "program": "our DFT code", "energy_above_hull_meV_per_atom": 47, "magnetic_order": "none"}, "notes_on_the_results": {"notes": ["The remaining notes are on the crystal's structure and ground state.", "In r²SCAN+rVV10, a gap as narrow as this crystal's is often half the real one, or less."]}, "run_times": {"this_property": ["Our DFT code, r²SCAN DFPT permittivity and Born charges with their ground state (8 atoms, 175 k-points, 275-point k-mesh for the density and further k-points of its own for the field's response): 2.6 min on 16 vCPUs (AMD EPYC).", "pydefect, image-charge correction: 2 s on 4 vCPUs (AMD EPYC).", "Its runs, timed or not, include those on its reference."]}}